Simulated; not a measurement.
{"formula": "La8IrAs3Te4", "space_group": "R-3m", "property": "plasma frequency and Fermi velocity", "method": {"name": "r²SCAN+rVV10", "program": "The DFT code and BoltzTraP2 26.3.1", "known_error": "In our tests on 28 metals, its plasma frequencies missed the measured ones by 13% in the median and were mostly too high, most of all in the magnets Fe and FeSn, at 1.7 and 2.6 times the measured."}, "notes": ["BoltzTraP2 interpolated the bands from 49 irreducible k-points. The sums over the Fermi surface are at 300 K, without spin–orbit coupling. The plasma frequency is Drude's, unscreened. All electrons are taken to have one mean free path λ, which isn't calculated. Correlations that make electrons heavier are left out.", "These are the figures of the magnetic order that is given, and can change much with that order."], "caution": "The crystal's structure or ground state is in some doubt; see the notes after the results.", "structure": {"cell": {"a": 8.846, "c": 22.279}, "sites": [["La", "6c", 0, 0, 0.2585], ["La", "18h", 0.1602, 0.8398, 0.0723], ["Ir", "3a", 0, 0, 0], ["As", "9e", 0.5, 0, 0], ["Te", "3b", 0, 0, 0.5], ["Te", "9d", 0.5, 0, 0.5]], "relaxed_in": "r²SCAN+rVV10", "starting_structure": "a calculated one from the Alexandria database"}, "values": {"plasma_frequency_eV": 1.78, "rms_fermi_velocity_1e5_m_per_s": 2.73, "resistivity_times_mean_free_path_1e-16_ohm_m2": 49.9, "lowest_plasma_frequency_eV": 1.74, "highest_plasma_frequency_eV": 1.86, "resistivity_times_mean_free_path_along_best_axis_1e-16_ohm_m2": 46.0, "resistivity_times_mean_free_path_along_worst_axis_1e-16_ohm_m2": 52.1, "spin_polarisation_of_current_percent": -30}, "ground_state": {"method": "r²SCAN+rVV10", "program": "dft", "energy_above_hull_meV_per_atom": 20, "magnetic_order": "ferromagnetic", "kind_of_order_is_decided_in_this_method": false}, "notes_on_the_results": {"notes": ["The plasma frequency is 1.74 eV in the ab plane and 1.86 along c, with a root mean square of 1.78.", "The resistivity times λ is 52.1 × 10⁻¹⁶ Ω m² in the ab plane and 46.0 along c, with a harmonic mean of 49.9.", "The mean plasma frequency is 1.05 eV for the majority spin and 1.43 eV for the minority spin, which add in squares. In these sums the two spins have 0.29 and 0.22 states per eV and atom, with root-mean-square velocities of 2.15 and 3.34 × 10⁵ m/s. With one relaxation time, the current's spin polarisation is 30%, in favour of the minority spin.", "The remaining notes are on the crystal's structure and ground state.", "The magnetic order is undecided, since a rougher run with opposed spins, which are slight within the atomic spheres, ended near or below parallel spins and wasn't followed up. DFT often gives a metal weak moments that the real one lacks, so this one's may not be real."]}, "run_times": {"this_property": ["r²SCAN+rVV10 single point with band energies, 3 runs (16 atoms, 432 k-points, spin-polarised): from 45 s (bands at 28 k-points) to 4.1 min (bands at 320 k-points) on 16 vCPUs (AMD EPYC), summing to 6.1 min.", "BoltzTraP2, band interpolation and Boltzmann transport, 2 runs (16 atoms, 11 bands): 3 s (28 irreducible k-points) and 3 s (49 irreducible k-points) on 4 vCPUs (Intel Xeon).", "Together these used 98 vCPU-minutes."]}}